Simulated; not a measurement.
{"formula": "CaAgMgF6", "space_group": "P4_2nm", "property": "band gap", "method": {"name": "HSE06, without phonons or spin–orbit coupling", "program": "dft", "known_error": "We have no test on such magnets, and in our tests on 44 magnetic insulators of 3d metals HSE06 missed the measured gap by 0.7 eV on average."}, "notes": ["Whether the gap is direct is judged in the zone of the magnetic cell, which is twice as large as the crystal's primitive cell and folds its bands.", "The remaining notes are on the crystal's structure and ground state.", "r²SCAN can choose the wrong magnetic order, or give one to a crystal that really has none."], "structure": {"cell": {"a": 4.888, "c": 10.283}, "sites": [["Ag", "2a", 0, 0, 0], ["Ca", "2a", 0, 0, 0.3279], ["Mg", "2a", 0, 0, 0.6662], ["F", "4c", 0.185, 0.185, 0.8129], ["F", "4c", 0.1958, 0.1958, 0.5108], ["F", "4c", 0.2173, 0.2173, 0.1653]], "relaxed_in": "r²SCAN", "starting_structure": "a calculated one from the Alexandria database"}, "values": {"band_gap_eV": 2.57, "gap_type": "direct", "least_direct_gap_eV": 2.57, "sizes_of_the_largest_moments_within_atomic_spheres_μB": {"Ag": 0.65}}, "ground_state": {"method": "r²SCAN", "program": "dft", "energy_above_hull_meV_per_atom": 86, "band_gap_eV": 0.77, "magnetic_order": "antiferromagnetic"}, "run_times": {"this_property": ["HSE06 single point with band energies (36 atoms, 20 k-points, bands at 8 k-points, spin-polarised): 96 s on 32 vCPUs (AMD EPYC)."]}}